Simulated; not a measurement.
{"formula": "GeSe", "space_group": "Fm-3m", "property": "dilute substitutional solute", "of": {"solute": "Te"}, "method": {"name": "r²SCAN supercell, relaxed in a fixed cell and corrected for its strain", "program": "dft", "known_error": "In pure non-magnetic metals, plain r²SCAN missed 22 measured heats of solution by 0.13 eV on average and up to 0.5, 32 changes of volume by 0.6 Å³ and up to 3.8, with transition metals' the worst, and 18 bindings with a vacancy by 0.07 eV and up to 0.2, and all three heats at saturation were 0.3 to 0.7 eV too high; no compound was checked."}, "notes": ["One atom of Te took the place of one of Se or Ge in a supercell of 64 atoms that repeats every 11.2 Å, and the atoms were relaxed in the fixed cell. Each of two unlike sites was calculated.", "The remaining notes are on the crystal's structure and ground state.", "A real form can lie above another if it is made at high pressure or temperature. DFT can also misrank two forms, as r²SCAN puts rutile above anatase, and hcp Co above bcc."], "caution": "Some of these results are doubtful; see the notes after them.", "values": {"heat_of_solution_from_its_element_eV": null, "heat_of_solution_at_saturation_eV": null, "change_of_volume_Å3_per_solute_atom": null, "strongest_binding_with_a_neighbouring_vacancy_that_is_not_rare_at_that_chemical_potential_eV": null}, "structure": {"cell": {"a": 5.619}, "sites": [["Ge", "4a", 0, 0, 0], ["Se", "4b", 0.5, 0.5, 0.5]], "relaxed_in": "r²SCAN", "starting_structure": "a calculated one from the Materials Project"}, "ground_state": {"method": "r²SCAN", "program": "dft", "energy_above_hull_meV_per_atom": 100, "magnetic_order": "none"}, "notes_on_the_results": {"notes": ["With the Te on Se, a check fails. The crystal itself has a lower form, into which the defect lets it relax. With the atom put back, the supercell of 64 atoms relaxes to 16 meV per atom under the crystal, or 1.01 eV in all. There Ge has moved furthest, by 0.14 Å, and to within 0.1 Å the space group is R3m. With a lone vacancy of Ge, a check fails. The crystal itself has a lower form, into which the defect lets it relax. With the atom put back, the supercell of 64 atoms relaxes to 15 meV per atom under the crystal, or 0.99 eV in all. There Ge has moved furthest, by 0.17 Å, and to within 0.1 Å the space group is Pmn2_1. It seems to shift the Fermi level of so small a supercell, which can make its energy far too high. So the numbers below are only as calculated, and none counts as a value.", "Its heat of solution on Se is 0.04 eV, counted from trigonal Te (space group P3_121). By these energies the host lies above a mixture of other phases, and so can't grow in equilibrium. The conditions that those would set stand in for its growth, with a chemical potential, counted from the element at 0 K, of −0.48 eV for Se. The heat would be 1.57 eV on Ge. At saturation the heat on Se is 0.17 eV, with chemical potentials, counted from the elements at 0 K, of −0.13 eV for Te and −0.48 eV for Se, in equilibrium with elemental Ge, solid GeSe₂ from the Materials Project and solid GeTe from Alexandria. That heat depends on how stable solid GeTe really is, for which only a predicted structure was used. The higher the heat at saturation, the less dissolves. The host lies 100 meV per atom above its competing phases of other formulas, and is taken as level with them for the chemical potentials, which is a convention: setting them by the host and some of those phases could move a heat by many times that much.", "With the Te on Se, relaxing moves the nearest atoms: 6 Ge by up to 0.15 Å outwards. The Te stays on the site, and as nearest neighbours has 6 Ge at 2.80 to 2.98 Å. By the cell's stress and the host's bulk modulus, each atom of Te would swell the crystal by 9.0 Å³, or 41% of a mean atom's volume. The solute is set against the supercell relaxed without it, which lies 1.01 eV under the undistorted crystal. This state has no moments, and no run started with one on the solute.", "Its binding energy with a vacancy of Ge at 2.81 Å is 0.03 eV, so they attract. There the Te, which is on Se, moves 0.03 Å towards the empty site. With other neighbours it is 0.07 eV for Se at 3.97 Å. Each is counted from the solute and the vacancy in cells of their own, with every cell corrected for its strain. A lone vacancy takes 0.19 eV on Ge and 1.29 eV on Se, in the growth for which the heat of solution is given. A kind that takes over 0.3 eV more than the cheapest is rare, and its binding doesn't count. Each cell is also set against the host as that relaxes once the cell's defects are undone. Against the undistorted host, the binding of 0.03 eV would be −0.97 eV.", "With the Te on Ge, a check fails. The crystal itself has a lower form, into which the defect lets it relax. With the atom put back, the supercell of 64 atoms relaxes to 16 meV per atom under the crystal, or 1.01 eV in all. There Ge has moved furthest, by 0.14 Å, and to within 0.1 Å the space group is R3m. That bears only on a much dearer site's figure. With a vacancy of Se at 3.97 Å, a check fails. The crystal itself has a lower form, into which the defect lets it relax. With the atom put back, the supercell of 64 atoms relaxes to 15 meV per atom under the crystal, or 0.99 eV in all. There Ge has moved furthest, by 0.17 Å, and to within 0.1 Å the space group is Pmn2_1. That bears only on the figures for a pair that doesn't count.", "No site between the atoms was calculated. Each cell was relaxed again after the Te, or a lone vacancy's neighbour, had been pushed 0.3 Å off its place, so that no symmetry could hold it. That lowered the cell's energy by 0.98 eV for the lone Te on Se, 0.97 eV for the lone Te on Ge, 0.50 eV for the pair with a vacancy of Ge at 2.81 Å, 0.77 eV for the lone vacancy of Ge, 0.70 eV for the pair with a vacancy of Se at 3.97 Å and 1.72 eV for the lone vacancy of Se, and the results above are for those forms. A lower form may still have been missed. Zero-point motion and the entropy of vibrations are left out.", "Only the neutral solute was calculated. The host's bands only touch or overlap slightly, so the real crystal may have a gap, and a charged solute may then cost less.", "The remaining notes are on the crystal's structure and ground state.", "Another structure of this formula, one from Alexandria in space group R-3m, whose strongest bonds, judged by their lengths, form layers, lies 97 meV per atom below the crystal.", "Another structure of this formula, a measured one (COD 1528768) in space group Pnma, whose strongest bonds, judged by their lengths, form layers, lies 64 meV per atom below the crystal.", "The ground state's bands, in r²SCAN, touch or overlap only slightly, and that functional can close a real gap."]}, "run_times": {"this_property": ["Choice of a supercell: 3 s on 16 vCPUs (Intel Xeon).", "r²SCAN single point (2 atoms, 1,024 k-points): 6 s on 4 vCPUs (AMD EPYC).", "r²SCAN single point, 4 runs (63 atoms): from 28 s to 40 s (both of those: 32 k-points) on 16 vCPUs (AMD EPYC), summing to 2.4 min.", "r²SCAN single point, 2 runs (2 atoms, 1,024 k-points): 5 s each on 4 vCPUs (AMD EPYC).", "r²SCAN single point, 28 runs: from 20 s to 2.6 min (both of those: 64 atoms, 32 k-points) on 16 vCPUs (AMD EPYC), summing to 38 min.", "r²SCAN relaxation in a fixed cell, 20 runs (2×2×2 k-mesh): from 20 s (64 atoms, 3 steps) to 1.9 min (63 atoms, 12 steps) on 16 vCPUs (AMD EPYC), summing to 20 min.", "r²SCAN relaxation in a fixed cell, 4 runs (2×2×2 k-mesh): from 29 s (64 atoms, 3 steps) to 38 s (63 atoms, 4 steps) on 16 vCPUs (AMD EPYC), summing to 2.2 min.", "Together these used 17 vCPU-hours.", "Its runs, timed or not, include those on the perfect crystal, but not any shared ones behind its elements' energies and its competing phases."]}}